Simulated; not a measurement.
{"formula": "SrHfS3", "space_group": "Pnma", "property": "infrared spectrum", "method": {"name": "r²SCAN, from the harmonic vibrations at Γ and the Born charges", "program": "dft", "known_error": "In our tests of r²SCAN on 200 measured infrared and Raman lines of 41 crystals, half of the frequencies were within 1.6% and nine in ten within 7%, soft ones worst, but no intensity was compared with a measurement."}, "notes": ["By symmetry, the optical modes are 10Ag + 5B1g + 10B2g + 5B3g, seen in Raman spectra alone; 9B1u + 4B2u + 9B3u, seen in infrared spectra alone; and 5Au, seen in neither.", "Only a few kinds of bond are examined in naming a mode's motion, so it may also stretch others.", "The lines are at their harmonic, transverse frequencies. Stability away from Γ wasn't calculated. Intensities are areas, averaged over directions and for a mole of the formula as it's written. A relative one has the largest as 100, and is null where symmetry forbids the line. Brackets give the direction of the field that is absorbed. Only the main shares of the kinetic energy are given.", "The values leave out spin–orbit coupling.", "The remaining notes are on the crystal's structure and ground state.", "A crystal with this formula and space group has been made, but this one began from another, predicted structure, and needn't have the same arrangement of atoms."], "structure": {"cell": {"a": 8.609, "b": 3.805, "c": 13.92}, "sites": [["Sr", "4c", 0.0616, 0.25, 0.1795], ["Hf", "4c", 0.3287, 0.25, 0.944], ["S", "4c", 0.2104, 0.25, 0.7853], ["S", "4c", 0.3354, 0.25, 0.5134], ["S", "4c", 0.4855, 0.25, 0.1048]], "relaxed_in": "r²SCAN", "starting_structure": "a calculated one from the Open Quantum Materials Database"}, "values": {"infrared_active_lines": 22, "strongest_line_cm-1": 159, "its_intensity_km_per_mol": 1033, "total_intensity_km_per_mol": 2599, "highest_polar_longitudinal_frequency_cm-1": 366, "lines": [{"frequency_cm-1": 42, "symmetry": "Au", "relative_intensity": null, "raman_active": false, "kinetic_energy": "Hf 83%"}, {"frequency_cm-1": 47, "symmetry": "B1u (∥ c)", "relative_intensity": 0, "raman_active": false, "kinetic_energy": "Hf 69%, S 25%"}, {"frequency_cm-1": 49, "symmetry": "Ag", "relative_intensity": null, "raman_active": true, "kinetic_energy": "Sr 46%, Hf 31%, S 23%"}, {"frequency_cm-1": 58, "symmetry": "B1g", "relative_intensity": null, "raman_active": true, "kinetic_energy": "Hf 92%"}, {"frequency_cm-1": 59, "symmetry": "B3g", "relative_intensity": null, "raman_active": true, "kinetic_energy": "Hf 95%"}, {"frequency_cm-1": 64, "symmetry": "B2g", "relative_intensity": null, "raman_active": true, "kinetic_energy": "Hf 65%, Sr 20%, S 15%"}, {"frequency_cm-1": 64, "symmetry": "Ag", "relative_intensity": null, "raman_active": true, "kinetic_energy": "Sr 60%, Hf 31%"}, {"frequency_cm-1": 70, "symmetry": "B3u (∥ a)", "relative_intensity": 1, "raman_active": false, "kinetic_energy": "Hf 53%, Sr 29%, S 18%"}, {"frequency_cm-1": 73, "symmetry": "B2u (∥ b)", "relative_intensity": 6, "raman_active": false, "kinetic_energy": "Sr 52%, Hf 40%"}, {"frequency_cm-1": 75, "symmetry": "B1g", "relative_intensity": null, "raman_active": true, "kinetic_energy": "Sr 85%"}, {"frequency_cm-1": 88, "symmetry": "B3u (∥ a)", "relative_intensity": 5, "raman_active": false, "kinetic_energy": "Hf 41%, Sr 39%, S 21%"}, {"frequency_cm-1": 92, "symmetry": "Au", "relative_intensity": null, "raman_active": false, "kinetic_energy": "Sr 93%"}, {"frequency_cm-1": 95, "symmetry": "B3g", "relative_intensity": null, "raman_active": true, "kinetic_energy": "Sr 99%"}, {"frequency_cm-1": 98, "symmetry": "B2g", "relative_intensity": null, "raman_active": true, "kinetic_energy": "Hf 55%, Sr 31%"}, {"frequency_cm-1": 103, "symmetry": "B3u (∥ a)", "relative_intensity": 0, "raman_active": false, "kinetic_energy": "Sr 85%"}, {"frequency_cm-1": 107, "symmetry": "Ag", "relative_intensity": null, "raman_active": true, "kinetic_energy": "Hf 73%"}, {"frequency_cm-1": 110, "symmetry": "B1u (∥ c)", "relative_intensity": 0, "raman_active": false, "kinetic_energy": "Sr 70%, S 21%"}, {"frequency_cm-1": 118, "symmetry": "B1u (∥ c)", "relative_intensity": 12, "raman_active": false, "kinetic_energy": "Sr 80%"}, {"frequency_cm-1": 119, "symmetry": "B2g", "relative_intensity": null, "raman_active": true, "kinetic_energy": "Sr 81%"}, {"frequency_cm-1": 123, "symmetry": "Ag", "relative_intensity": null, "raman_active": true, "kinetic_energy": "Sr 61%, S 24%"}, {"frequency_cm-1": 134, "symmetry": "B2g", "relative_intensity": null, "raman_active": true, "kinetic_energy": "Sr 59%, Hf 32%"}, {"frequency_cm-1": 157, "symmetry": "B1u (∥ c)", "relative_intensity": 3, "raman_active": false, "kinetic_energy": "S 78%"}, {"frequency_cm-1": 158, "symmetry": "Au", "relative_intensity": null, "raman_active": false, "kinetic_energy": "S 86%", "motion": "stretches Hf–S"}, {"frequency_cm-1": 159, "symmetry": "B2u (∥ b)", "relative_intensity": 100, "raman_active": false, "kinetic_energy": "S 71%, Sr 20%", "motion": "stretches Hf–S"}, {"frequency_cm-1": 159, "symmetry": "Ag", "relative_intensity": null, "raman_active": true, "kinetic_energy": "S 69%, Hf 21%"}, {"frequency_cm-1": 167, "symmetry": "B3u (∥ a)", "relative_intensity": 0, "raman_active": false, "kinetic_energy": "S 74%, Sr 15%"}, {"frequency_cm-1": 169, "symmetry": "B2g", "relative_intensity": null, "raman_active": true, "kinetic_energy": "S 87%"}, {"frequency_cm-1": 175, "symmetry": "B3g", "relative_intensity": null, "raman_active": true, "kinetic_energy": "S 99%"}, {"frequency_cm-1": 179, "symmetry": "B1g", "relative_intensity": null, "raman_active": true, "kinetic_energy": "S 86%"}, {"frequency_cm-1": 183, "symmetry": "Au", "relative_intensity": null, "raman_active": false, "kinetic_energy": "S 98%"}, {"frequency_cm-1": 186, "symmetry": "B3u (∥ a)", "relative_intensity": 33, "raman_active": false, "kinetic_energy": "S 84%"}, {"frequency_cm-1": 192, "symmetry": "B2u (∥ b)", "relative_intensity": 6, "raman_active": false, "kinetic_energy": "S 95%"}, {"frequency_cm-1": 198, "symmetry": "Ag", "relative_intensity": null, "raman_active": true, "kinetic_energy": "S 91%"}, {"frequency_cm-1": 200, "symmetry": "B1u (∥ c)", "relative_intensity": 0, "raman_active": false, "kinetic_energy": "S 85%"}, {"frequency_cm-1": 209, "symmetry": "B2g", "relative_intensity": null, "raman_active": true, "kinetic_energy": "S 97%"}, {"frequency_cm-1": 221, "symmetry": "B3g", "relative_intensity": null, "raman_active": true, "kinetic_energy": "S 96%", "motion": "stretches Hf–S"}, {"frequency_cm-1": 223, "symmetry": "B1g", "relative_intensity": null, "raman_active": true, "kinetic_energy": "S 96%", "motion": "stretches Hf–S"}, {"frequency_cm-1": 249, "symmetry": "B2u (∥ b)", "relative_intensity": 1, "raman_active": false, "kinetic_energy": "S 99%", "motion": "stretches Hf–S"}, {"frequency_cm-1": 250, "symmetry": "B3u (∥ a)", "relative_intensity": 24, "raman_active": false, "kinetic_energy": "S 87%", "motion": "stretches Hf–S"}, {"frequency_cm-1": 250, "symmetry": "Au", "relative_intensity": null, "raman_active": false, "kinetic_energy": "S 99%", "motion": "stretches Hf–S"}, {"frequency_cm-1": 257, "symmetry": "B1g", "relative_intensity": null, "raman_active": true, "kinetic_energy": "S 100%", "motion": "stretches Hf–S"}, {"frequency_cm-1": 257, "symmetry": "B3g", "relative_intensity": null, "raman_active": true, "kinetic_energy": "S 100%", "motion": "stretches Hf–S"}, {"frequency_cm-1": 261, "symmetry": "B1u (∥ c)", "relative_intensity": 39, "raman_active": false, "kinetic_energy": "S 70%, Hf 30%", "motion": "stretches Hf–S"}, {"frequency_cm-1": 266, "symmetry": "Ag", "relative_intensity": null, "raman_active": true, "kinetic_energy": "S 82%, Hf 17%", "motion": "stretches Hf–S"}, {"frequency_cm-1": 267, "symmetry": "B2g", "relative_intensity": null, "raman_active": true, "kinetic_energy": "S 86%", "motion": "stretches Hf–S"}, {"frequency_cm-1": 271, "symmetry": "B1u (∥ c)", "relative_intensity": 2, "raman_active": false, "kinetic_energy": "S 91%", "motion": "stretches Hf–S"}, {"frequency_cm-1": 275, "symmetry": "B3u (∥ a)", "relative_intensity": 0, "raman_active": false, "kinetic_energy": "S 96%", "motion": "stretches Hf–S"}, {"frequency_cm-1": 298, "symmetry": "Ag", "relative_intensity": null, "raman_active": true, "kinetic_energy": "S 98%", "motion": "stretches Hf–S"}, {"frequency_cm-1": 309, "symmetry": "B2g", "relative_intensity": null, "raman_active": true, "kinetic_energy": "S 95%", "motion": "stretches Hf–S"}, {"frequency_cm-1": 309, "symmetry": "Ag", "relative_intensity": null, "raman_active": true, "kinetic_energy": "S 93%", "motion": "stretches Hf–S"}, {"frequency_cm-1": 313, "symmetry": "B1u (∥ c)", "relative_intensity": 12, "raman_active": false, "kinetic_energy": "S 95%", "motion": "stretches Hf–S"}, {"frequency_cm-1": 324, "symmetry": "B2g", "relative_intensity": null, "raman_active": true, "kinetic_energy": "S 98%", "motion": "stretches Hf–S"}, {"frequency_cm-1": 335, "symmetry": "B3u (∥ a)", "relative_intensity": 0, "raman_active": false, "kinetic_energy": "S 90%", "motion": "stretches Hf–S"}, {"frequency_cm-1": 349, "symmetry": "B1u (∥ c)", "relative_intensity": 3, "raman_active": false, "kinetic_energy": "S 99%", "motion": "stretches Hf–S"}, {"frequency_cm-1": 352, "symmetry": "Ag", "relative_intensity": null, "raman_active": true, "kinetic_energy": "S 96%", "motion": "stretches Hf–S"}, {"frequency_cm-1": 357, "symmetry": "B3u (∥ a)", "relative_intensity": 1, "raman_active": false, "kinetic_energy": "S 91%", "motion": "stretches Hf–S"}, {"frequency_cm-1": 365, "symmetry": "B2g", "relative_intensity": null, "raman_active": true, "kinetic_energy": "S 90%", "motion": "stretches Hf–S"}]}, "ground_state": {"method": "r²SCAN", "program": "dft", "energy_above_hull_meV_per_atom": 0, "magnetic_order": "none"}, "notes_on_the_results": {"notes": ["The Born charges, as means over directions and each element's atoms, are 2.70 for Sr, 4.88 for Hf and −2.53 for S. A line's dipole needn't follow from the mean Born charges, since their principal values run from 3.15 to 6.71 for Hf and from −3.91 to −1.33 for S.", "The remaining notes are on the crystal's structure and ground state.", "At its size, the gap in r²SCAN is typically 20 to 40% too narrow, by our tests, and can be under half the real one."]}, "run_times": {"this_property": ["r²SCAN DFPT Γ-point phonons, permittivity and Born charges with their ground state (20 atoms, 60 k-points, further k-points of its own for the field's response): 94 s on 16 vCPUs (AMD EPYC)."]}}